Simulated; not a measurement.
{"formula": "Cu3VS4", "space_group": "P-43m", "property": "an insulator's quasiparticle gap, as photoemission measures it", "method": {"name": "G₀W₀, starting from the crystal as relaxed in r²SCAN", "program": "dft", "settings": {"start": "HSE06"}, "as_run": ["G₀W₀ from HSE06, by the DFT code, on the structure that r²SCAN relaxed in the DFT code, with the screening's full dependence on frequency and without spin–orbit coupling or phonons."], "by_quantity": ["band gap, least direct gap: G₀W₀ from HSE06"], "in_general": "One step of many-body perturbation theory corrects a starting functional's band edges for screened exchange and correlation. Excitons, phonons and spin–orbit coupling, which usually lower absorption edges, are left out. Started from r²SCAN it averaged 0.1 eV above 24 simple solids' measured gaps, and started from HSE06 0.3, scattering by 0.2. Those tests extrapolated the basis, where this calculation takes the DFT code's correction for it, and their errors needn't hold where compact d or f levels form a band edge. The DFT code calculates the quasiparticle levels. Our own scripts extrapolate them in k-points, apply the DFT code's correction for the incomplete basis, interpolate the corrections onto the crystal's denser bands, and for heavy atoms may estimate spin–orbit coupling from its effect in r²SCAN."}, "notes": ["G₀W₀ from HSE06, by the DFT code, on the structure that r²SCAN relaxed in the DFT code, with the screening's full dependence on frequency and without spin–orbit coupling or phonons."], "caution": "Some of these results are doubtful; see the notes after them.", "values": {"band_gap_by_G₀W₀_from_HSE06_in_eV": 2.18, "least_direct_gap_by_G₀W₀_from_HSE06_in_eV": 2.4, "excess_of_the_least_direct_gap_over_the_band_gap_by_G₀W₀_from_HSE06_in_eV": 0.22}, "structure": {"cell": {"a": 5.377}, "sites": [["Cu", "3c", 0, 0.5, 0.5], ["V", "1b", 0.5, 0.5, 0.5], ["S", "4e", 0.2634, 0.2634, 0.2634]], "relaxed_in": "r²SCAN", "starting_structure": "a measured one from the Crystallography Open Database"}, "notes_on_the_results": {"notes": ["Band gap by G₀W₀: 2.18 eV, indirect, from R to X. The least direct gap is 2.40 eV, at a point near k = (0.5, 0.5, 0.13). Here k is in the reciprocal axes of the conventional cell.", "In HSE06, G₀W₀'s two edge states lie 2.04 eV apart. The quasiparticles' weights Z are 0.75 at the top and 0.73 at the bottom.", "Convergence: 54 k-points, with the screening and the empty bands cut off at 100 eV, give an unconverged 2.28 eV between the final edge states. Extrapolating the mesh, from 32 and 54 points, changes that by +0.03 eV. The DFT code's own correction for the incomplete basis, taken from two further runs on that finer mesh, one without it and one with it and with the program's own choice of bands and screening cutoff, changes those states' separation by −0.12 eV. An edge lies between the mesh's points, where the correction is interpolated. The numerical error is about ±0.25 eV, mostly from the basis. That error's share from the basis isn't measured for this crystal, but is taken as 40% of the correction, and at least 0.25 eV.", "The compact d levels of Cu and V converge very slowly with the basis in GW, so where they form a band edge, the gap rests on the DFT code's correction for that basis, and may be off by a few tenths of an eV. But its accuracy isn't established for V, where the error may be larger. Spin–orbit coupling narrows r²SCAN's gap by 0.03 eV."], "on_the_method": {"caveats": ["The compact d levels of Cu and V converge very slowly with the basis in GW, so where they form a band edge, the gap rests on the DFT code's correction for that basis, and may be off by a few tenths of an eV. But its accuracy isn't established for V, where the error may be larger.", "An edge lies between the mesh's points, where the correction is interpolated. The numerical error is about ±0.25 eV, mostly from the basis. That error's share from the basis isn't measured for this crystal, but is taken as 40% of the correction, and at least 0.25 eV."], "uncertainty_of_the_calculation": {"band gap": "0.25 eV"}}}, "run_times": {"this_calculation": ["G₀W₀@HSE06 quasiparticle energies with their ground state, 2 runs (8 atoms, 400 bands, 100 eV screening cutoff): 2.9 min (32 k-points) and 4.5 min (54 k-points) on 4 vCPUs (AMD EPYC).", "G₀W₀@HSE06 quasiparticle energies without the basis correction, with their ground state (8 atoms, 54 k-points, 400 bands, 100 eV screening cutoff): 61 s on 4 vCPUs (Intel Xeon).", "G₀W₀@HSE06 quasiparticle energies with the basis correction, with their ground state (8 atoms, 54 k-points, 264 bands, 100 eV screening cutoff): 56 s on 4 vCPUs (Intel Xeon).", "r²SCAN single point with band energies, 2 runs (8 atoms, 54 k-points): 5 s (bands at 8 k-points) and 6 s (bands at 1 k-point) on 4 vCPUs.", "r²SCAN+SOC single point with band energies (8 atoms, 54 k-points, with a search for the band edges over many further k-points): 26 s on 16 vCPUs (AMD EPYC).", "Together these used 45 vCPU-minutes."]}}